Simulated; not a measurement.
{"material": "amorphous Si₀.₇Y₀.₃O₁.₈₅ on GaAs", "family": "amorphous insulators on silicon, germanium and other cubic channels", "design": {"channel": "GaAs", "host": "Si", "guest": "Y", "share": 0.3, "nitrogen": 0}, "what": "one cell of amorphous Si₀.₇Y₀.₃O₁.₈₅", "formula": "Y12O74Si28", "method": "Quenched from the melt with the learned potential PET-MAD, which also gave the vibrations, and relaxed with its cell in r²SCAN (our DFT code). The gap with vibrations is from one snapshot, so its difference from the gap at rest is noisy. A gap is at Γ. It passes over one filled level for every 20 anions, and up to as many empty ones that are spread over fewer than ten atoms. The optical permittivity is from r²SCAN in VASP.", "check_against_measurements": {"summary": "This method failed its check, against internal photoemission from one group on 12 channels and photoemission from seven groups on silicon. Between channels, a change in the insulator's conduction edge over the channel's valence edge was 0.68 eV off (root mean square), where 0.5 was allowed and predicting no change gives 0.70. A change of insulator was 0.69 eV off for electrons, against 0.64, and 0.87 for holes, against 0.92. Without silica, both were about twice as far off as predicting no change. Against internal photoemission, the conduction edges of insulators other than silica lay 0.5 eV too low on silicon, on average, and 0.5 eV too high on germanium. Barriers for holes were 0.7 eV too high on average, and Al₂O₃'s and HfO₂'s on silicon 0.9 to 2.3 eV too high. Nine of the alloy channels weren't compared, SiGe among them. The channel's gap, which the barrier for electrons subtracts, is unchecked, as are the density, the permittivity and the bonds.", "properties": {}}, "caveats": ["By our own rule, a cell is partly crystallised if its cations' strongest Bragg peak is over half a perfect crystal's. Glassy ones have 0.15 to 0.4 of it, and some lie between.", "The hybrid's gaps of these glasses can miss those of real films by about 2 eV either way. Silica's is 9.9 eV against a measured 8.9 (Afanas'ev and Stesmans, 2000)."], "quench_ps": 13.8, "partly_crystallised": false, "density_g_cm3": 3.095, "optical_permittivity_zz": 2.581, "gap_ev": {"r2scan": 4.826, "hse06": 5.94, "dielectric_dependent_pbe0": 8.024, "dielectric_dependent_pbe0_with_vibrations": 7.589}, "cations": {"Si": {"anions_around": 4.036, "median_bond_angstrom": 1.629}, "Y": {"anions_around": 6.167, "median_bond_angstrom": 2.296}}, "largest_force_left_ev_angstrom": 0.025, "structure_from_learned_potential": {"lattice_angstrom": [[11.78, 0.0, 0.0], [0.0, 11.78, 0.0], [0.0, 0.0, 11.78]], "sites_fractional": [["O", 0.6633, 0.0199, 0.2225], ["Si", 0.398, 0.8661, 0.1306], ["O", 0.0887, 0.6269, 0.1188], ["O", 0.7774, 0.577, 0.2328], ["Si", 0.7804, 0.3446, 0.9071], ["O", 0.6235, 0.8078, 0.5367], ["Y", 0.8996, 0.6976, 0.1667], ["O", 0.0104, 0.4443, 0.1656], ["Si", 0.1384, 0.5111, 0.1989], ["O", 0.1457, 0.0801, 0.1544], ["O", 0.4961, 0.85, 0.0404], ["Si", 0.5527, 0.8007, 0.4167], ["O", 0.1813, 0.3782, 0.2652], ["Y", 0.4901, 0.9136, 0.6538], ["O", 0.7177, 0.131, 0.0364], ["O", 0.6726, 0.1994, 0.4771], ["Si", 0.8465, 0.5866, 0.8692], ["Si", 0.9453, 0.1965, 0.7626], ["O", 0.2731, 0.1759, 0.6353], ["Y", 0.1693, 0.1583, 0.3389], ["O", 0.3997, 0.5661, 0.9621], ["O", 0.0472, 0.867, 0.1456], ["O", 0.9113, 0.2381, 0.637], ["O", 0.6461, 0.3254, 0.9043], ["O", 0.2696, 0.5195, 0.1389], ["Y", 0.4429, 0.7304, 0.9132], ["O", 0.2916, 0.94, 0.0746], ["O", 0.3445, 0.9664, 0.7684], ["Y", 0.3365, 0.6327, 0.3111], ["O", 0.3298, 0.1635, 0.0472], ["O", 0.0697, 0.2493, 0.7981], ["Y", 0.8674, 0.5255, 0.3927], ["O", 0.2512, 0.3742, 0.8283], ["O", 0.8679, 0.2788, 0.419], ["O", 0.3187, 0.7828, 0.6721], ["O", 0.3972, 0.4565, 0.3449], ["O", 0.1226, 0.8944, 0.7303], ["Si", 0.2483, 0.8657, 0.7685], ["Y", 0.9534, 0.9157, 0.661], ["O", 0.847, 0.365, 0.0272], ["O", 0.0704, 0.4606, 0.7278], ["Si", 0.3497, 0.4409, 0.7485], ["Si", 0.937, 0.1968, 0.5078], ["O", 0.9096, 0.5723, 0.9944], ["Si", 0.7321, 0.2765, 0.3804], ["Si", 0.7397, 0.7252, 0.5592], ["Y", 0.6112, 0.5497, 0.3026], ["O", 0.4214, 0.3673, 0.0705], ["O", 0.9768, 0.5678, 0.5485], ["O", 0.4646, 0.2351, 0.5287], ["O", 0.4621, 0.202, 0.8352], ["Si", 0.2353, 0.0631, 0.0482], ["O", 0.6184, 0.275, 0.688], ["O", 0.7959, 0.8787, 0.8051], ["Si", 0.4131, 0.2429, 0.1257], ["Si", 0.5496, 0.3004, 0.8066], ["O", 0.5325, 0.1837, 0.1434], ["O", 0.8503, 0.8014, 0.5668], ["O", 0.3343, 0.391, 0.6229], ["Si", 0.2667, 0.6564, 0.6375], ["Si", 0.3381, 0.9147, 0.3685], ["O", 0.8274, 0.9178, 0.344], ["Si", 0.1117, 0.3779, 0.8272], ["Si", 0.0256, 0.0011, 0.1618], ["O", 0.4856, 0.5642, 0.1684], ["O", 0.5738, 0.063, 0.6265], ["O", 0.8068, 0.4599, 0.8333], ["O", 0.9368, 0.6305, 0.7737], ["O", 0.0278, 0.8926, 0.4718], ["O", 0.7477, 0.6791, 0.8967], ["O", 0.9382, 0.0622, 0.7796], ["O", 0.4487, 0.8883, 0.4582], ["Si", 0.938, 0.9689, 0.4036], ["Si", 0.3066, 0.3609, 0.3235], ["O", 0.4184, 0.9216, 0.2534], ["O", 0.066, 0.1976, 0.4765], ["O", 0.0584, 0.4117, 0.9488], ["O", 0.8956, 0.0609, 0.5026], ["O", 0.4763, 0.4188, 0.7935], ["Si", 0.3972, 0.5042, 0.0825], ["O", 0.7858, 0.8461, 0.1374], ["Si", 0.0218, 0.5783, 0.6756], ["Si", 0.3356, 0.2679, 0.5604], ["O", 0.1769, 0.0597, 0.9284], ["Si", 0.729, 0.9034, 0.2465], ["O", 0.941, 0.0481, 0.0701], ["Si", 0.7099, 0.7712, 0.7966], ["O", 0.1553, 0.5807, 0.3184], ["O", 0.6987, 0.4079, 0.3827], ["O", 0.1288, 0.6676, 0.6651], ["O", 0.7219, 0.227, 0.2525], ["Si", 0.6627, 0.1421, 0.1596], ["O", 0.2613, 0.7892, 0.8847], ["O", 0.8455, 0.2352, 0.8516], ["Y", 0.292, 0.1466, 0.8099], ["O", 0.5004, 0.6788, 0.3909], ["O", 0.9525, 0.6779, 0.3359], ["O", 0.3316, 0.7447, 0.1435], ["O", 0.2732, 0.6303, 0.5071], ["Y", 0.0952, 0.7121, 0.4405], ["O", 0.0043, 0.0362, 0.2979], ["O", 0.2718, 0.291, 0.4394], ["Si", 0.9586, 0.4463, 0.039], ["O", 0.6339, 0.8246, 0.3101], ["O", 0.3252, 0.576, 0.7347], ["Si", 0.5833, 0.191, 0.5821], ["O", 0.7165, 0.6841, 0.6889], ["O", 0.3505, 0.2487, 0.2493], ["O", 0.2555, 0.8063, 0.3633], ["Y", 0.8245, 0.0275, 0.9401], ["O", 0.7314, 0.6251, 0.4677], ["O", 0.2781, 0.0304, 0.397], ["Y", 0.1746, 0.7689, 0.0541], ["O", 0.5757, 0.8093, 0.7986]]}, "structure_after_r2scan": {"lattice_angstrom": [[11.697, -0.095, -0.029], [-0.095, 11.94, 0.001], [-0.029, 0.001, 11.67]], "sites_fractional": [["O", 0.6676, 0.0203, 0.2216], ["Si", 0.4029, 0.8779, 0.1308], ["O", 0.0925, 0.6299, 0.1183], ["O", 0.7746, 0.5766, 0.2328], ["Si", 0.78, 0.3458, 0.9051], ["O", 0.6277, 0.8073, 0.538], ["Y", 0.8957, 0.6971, 0.1641], ["O", 0.0081, 0.4506, 0.1679], ["Si", 0.1393, 0.5143, 0.1981], ["O", 0.1411, 0.08, 0.1529], ["O", 0.5042, 0.8701, 0.0425], ["Si", 0.5527, 0.7983, 0.4192], ["O", 0.1815, 0.3833, 0.2602], ["Y", 0.4937, 0.9106, 0.658], ["O", 0.7115, 0.1321, 0.0321], ["O", 0.6672, 0.1996, 0.4744], ["Si", 0.8467, 0.5857, 0.8689], ["Si", 0.9436, 0.1985, 0.7603], ["O", 0.2641, 0.1814, 0.637], ["Y", 0.1732, 0.1491, 0.3405], ["O", 0.4079, 0.5625, 0.96], ["O", 0.0448, 0.8683, 0.1412], ["O", 0.9113, 0.237, 0.6323], ["O", 0.6449, 0.3266, 0.9059], ["O", 0.2724, 0.5244, 0.1369], ["Y", 0.4502, 0.732, 0.9325], ["O", 0.2923, 0.9472, 0.0788], ["O", 0.3468, 0.9675, 0.7671], ["Y", 0.3385, 0.633, 0.3091], ["O", 0.3207, 0.1699, 0.0419], ["O", 0.0678, 0.2523, 0.7999], ["Y", 0.8699, 0.5279, 0.3912], ["O", 0.2521, 0.3792, 0.8285], ["O", 0.8673, 0.2666, 0.4115], ["O", 0.3216, 0.7836, 0.6732], ["O", 0.3977, 0.4553, 0.3429], ["O", 0.1251, 0.8895, 0.7352], ["Si", 0.2531, 0.864, 0.7709], ["Y", 0.9567, 0.9155, 0.6648], ["O", 0.8478, 0.3648, 0.0264], ["O", 0.0675, 0.4605, 0.7277], ["Si", 0.3518, 0.4428, 0.7469], ["Si", 0.9364, 0.1905, 0.504], ["O", 0.9101, 0.5707, 0.9948], ["Si", 0.7306, 0.2744, 0.3776], ["Si", 0.7418, 0.7237, 0.5606], ["Y", 0.6105, 0.5458, 0.3092], ["O", 0.4238, 0.3681, 0.0753], ["O", 0.9782, 0.57, 0.5484], ["O", 0.4597, 0.2329, 0.5322], ["O", 0.4603, 0.2036, 0.836], ["Si", 0.2312, 0.0642, 0.0466], ["O", 0.6194, 0.2722, 0.6881], ["O", 0.7973, 0.8762, 0.8066], ["Si", 0.4092, 0.2426, 0.1239], ["Si", 0.5492, 0.3007, 0.8058], ["O", 0.5232, 0.1738, 0.1406], ["O", 0.8547, 0.7981, 0.5707], ["O", 0.333, 0.3929, 0.6203], ["Si", 0.2711, 0.6574, 0.6384], ["Si", 0.3389, 0.9128, 0.3711], ["O", 0.8248, 0.9116, 0.3463], ["Si", 0.1122, 0.3798, 0.8275], ["Si", 0.0206, 0.9995, 0.1598], ["O", 0.4886, 0.5669, 0.1696], ["O", 0.5728, 0.0623, 0.6267], ["O", 0.8058, 0.4608, 0.8313], ["O", 0.9386, 0.6311, 0.7747], ["O", 0.0295, 0.8919, 0.4725], ["O", 0.7502, 0.6776, 0.8996], ["O", 0.936, 0.0655, 0.7776], ["O", 0.4476, 0.8817, 0.4622], ["Si", 0.937, 0.9644, 0.4047], ["Si", 0.3042, 0.3611, 0.3214], ["O", 0.4197, 0.9281, 0.2571], ["O", 0.0664, 0.1928, 0.4732], ["O", 0.0615, 0.4143, 0.9511], ["O", 0.8949, 0.0559, 0.5032], ["O", 0.4791, 0.4175, 0.7894], ["Si", 0.4006, 0.5038, 0.0825], ["O", 0.7821, 0.8419, 0.1377], ["Si", 0.0237, 0.5786, 0.6769], ["Si", 0.3312, 0.2699, 0.5613], ["O", 0.1732, 0.0536, 0.9256], ["Si", 0.7266, 0.9021, 0.2456], ["O", 0.9332, 0.0461, 0.0698], ["Si", 0.7109, 0.7684, 0.7996], ["O", 0.1566, 0.5815, 0.3195], ["O", 0.7053, 0.4057, 0.3839], ["O", 0.1333, 0.6656, 0.6698], ["O", 0.7115, 0.2298, 0.2479], ["Si", 0.6568, 0.1396, 0.1565], ["O", 0.2702, 0.7903, 0.8885], ["O", 0.8428, 0.2388, 0.847], ["Y", 0.2912, 0.143, 0.8095], ["O", 0.5015, 0.6763, 0.395], ["O", 0.9539, 0.6799, 0.3337], ["O", 0.3434, 0.7517, 0.133], ["O", 0.276, 0.6355, 0.5062], ["Y", 0.097, 0.7142, 0.44], ["O", 0.0017, 0.0317, 0.2974], ["O", 0.2689, 0.2909, 0.4376], ["Si", 0.9592, 0.4475, 0.0391], ["O", 0.6273, 0.8269, 0.3085], ["O", 0.3312, 0.5762, 0.7323], ["Si", 0.5804, 0.1893, 0.5823], ["O", 0.7151, 0.6826, 0.6909], ["O", 0.3455, 0.2478, 0.2483], ["O", 0.2554, 0.8056, 0.3554], ["Y", 0.8176, 0.03, 0.9355], ["O", 0.7321, 0.6252, 0.4679], ["O", 0.2786, 0.0249, 0.4057], ["Y", 0.1758, 0.7728, 0.0547], ["O", 0.5767, 0.8058, 0.805]]}, "run_times": ["r²SCAN and HSE06 on the channel's crystal in our DFT code (8 atoms): 46 s on 16 vCPUs (Intel Xeon).", "melt, quench and vibrations of the glass with PET-MAD, 6 runs (114 atoms): 1,018 to 1,078 s each on 4 vCPUs (Intel Xeon).", "r²SCAN relaxation of the glass in our DFT code, 6 runs (114 atoms): 362 to 572 s each on 16 vCPUs (AMD EPYC, Intel Xeon).", "levels of the glass in our DFT code, once with HSE06 and twice with dielectric-dependent PBE0, 6 runs (114 atoms): 192 to 746 s each on 16 vCPUs (AMD EPYC, Intel Xeon).", "melt and quench of the insulator on the channel with PET-MAD, 10 runs (234 atoms): 440 to 1,219 s each on 16 vCPUs (AMD EPYC, Intel Xeon).", "r²SCAN relaxation of the stack in our DFT code, 10 runs (234 atoms): 242 to 496 s each on 16 vCPUs (AMD EPYC, Intel Xeon)."]}